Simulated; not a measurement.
{"formula": "C14H11CdClN4S", "space_group": "P-1", "property": "relaxed structure and formation energy", "method": {"name": "r²SCAN+rVV10", "program": "dft", "known_error": "On molecular and organic crystals with hydrogen in our tests, none with a Hubbard U, it put 14 formation energies 0.1 eV per atom below their measured enthalpies, and made volumes 5% too small, on average. Its competing phases and elements may have used any of our builds. Put on one zero, their energies agreed within 0.13 meV per atom in nine of ten, but about one magnetic run in fifty ended in another state."}, "notes": ["DFT took every step of the relaxation. No distortion of lower symmetry was looked for, except any that an order of spins or orbitals brings, so the crystal may be unstable against one.", "The hull is built from a list of measured and predicted phases of these elements, in the same method. Most of those were relaxed by a learned potential and then loosely by DFT, which in a few left the potential's cell as it was.", "The formation energy leaves out zero-point energy, which matters with so much hydrogen.", "An organic compound can lie far above the hull and still keep, since its bonds change only over high barriers.", "The groups are judged by their atoms' distances, and leave out bonds to metals.", "A label such as C1 counts that element's sites, in the structure's order.", "Our list of phases has no other structure of this formula, so none was compared.", "The gap in r²SCAN+rVV10 is typically 20 to 30% too narrow, by our tests."], "caution": "Some of these results are doubtful; see the notes after them.", "structure": {"cell": {"a": 8.266, "b": 9.539, "c": 10.586, "alpha": 69.95, "beta": 66.72, "gamma": 87.59}, "sites": [["Cd", "2i", 0.2241, 0.117, 0.3883], ["C", "2i", 0.117, 0.0307, 0.1036], ["C", "2i", 0.1258, 0.3368, 0.8321], ["C", "2i", 0.1366, 0.4791, 0.7362], ["C", "2i", 0.1669, 0.1907, 0.0705], ["C", "2i", 0.1678, 0.3161, 0.9531], ["C", "2i", 0.1922, 0.6029, 0.7597], ["C", "2i", 0.2329, 0.5834, 0.8766], ["C", "2i", 0.2485, 0.3876, 0.1022], ["C", "2i", 0.3033, 0.4683, 0.175], ["C", "2i", 0.3477, 0.6237, 0.1239], ["C", "2i", 0.3537, 0.4402, 0.3828], ["C", "2i", 0.3746, 0.0306, 0.6585], ["C", "2i", 0.3943, 0.6855, 0.2071], ["C", "2i", 0.3967, 0.593, 0.34], ["N", "2i", 0.215, 0.2374, 0.1579], ["N", "2i", 0.2206, 0.4411, 0.975], ["N", "2i", 0.3088, 0.3794, 0.3037], ["N", "2i", 0.3179, 0.0889, 0.57], ["H", "2i", 0.0221, 1.0027, 0.8198], ["H", "2i", 0.0847, 0.239, 0.8177], ["H", "2i", 0.1023, 0.4986, 0.6433], ["H", "2i", 0.1386, 0.0098, 0.0036], ["H", "2i", 0.1947, 0.9592, 0.1574], ["H", "2i", 0.202, 0.716, 0.6842], ["H", "2i", 0.276, 0.6772, 0.8942], ["H", "2i", 0.3475, 0.6976, 0.0208], ["H", "2i", 0.3538, 0.3611, 0.4848], ["H", "2i", 0.4283, 0.8055, 0.1692], ["H", "2i", 0.429, 0.6386, 0.4088], ["S", "2i", 0.4506, 0.9517, 0.784], ["Cl", "2i", 0.1019, 0.8412, 0.464]], "relaxed_in": "r²SCAN+rVV10", "before_relaxation": {"source": "a measured one from the Crystallography Open Database", "space_group": "P-1", "cell": {"a": 8.41, "b": 9.44, "c": 10.76, "alpha": 68.21, "beta": 67.16, "gamma": 86.97}, "sites": [["Cd", "2i", 0.2226, 0.1083, 0.389], ["C", "2i", 0.117, 0.0296, 0.108], ["C", "2i", 0.1316, 0.34, 0.8375], ["C", "2i", 0.1428, 0.4826, 0.7425], ["C", "2i", 0.166, 0.1893, 0.0755], ["C", "2i", 0.169, 0.313, 0.9613], ["C", "2i", 0.195, 0.604, 0.764], ["C", "2i", 0.234, 0.5839, 0.8802], ["C", "2i", 0.2464, 0.381, 0.1061], ["C", "2i", 0.3009, 0.4646, 0.1748], ["C", "2i", 0.344, 0.6177, 0.123], ["C", "2i", 0.349, 0.4325, 0.3832], ["C", "2i", 0.374, 0.0231, 0.6564], ["C", "2i", 0.389, 0.6779, 0.205], ["C", "2i", 0.393, 0.588, 0.331], ["N", "2i", 0.2123, 0.2335, 0.1613], ["N", "2i", 0.2217, 0.4419, 0.9765], ["N", "2i", 0.3051, 0.3703, 0.3069], ["N", "2i", 0.3108, 0.0677, 0.5758], ["H", "2i", 0.0012, 0.9999, 0.8224], ["H", "2i", 0.0986, 0.2578, 0.8222], ["H", "2i", 0.1159, 0.4993, 0.6624], ["H", "2i", 0.1283, 0.0181, 0.0201], ["H", "2i", 0.1916, 0.9654, 0.1481], ["H", "2i", 0.2028, 0.7034, 0.6971], ["H", "2i", 0.2691, 0.6677, 0.8926], ["H", "2i", 0.344, 0.6814, 0.0333], ["H", "2i", 0.35, 0.3699, 0.473], ["H", "2i", 0.4175, 0.7831, 0.1706], ["H", "2i", 0.4243, 0.6302, 0.385], ["S", "2i", 0.4576, 0.9612, 0.7751], ["Cl", "2i", 0.0918, 0.8387, 0.4691]]}}, "values": {"formation_energy_eV_per_atom": -0.067, "energy_above_hull_meV_per_atom": 223, "cohesive_energy_eV_per_atom": 5.02, "band_gap_eV": 2.4, "gap_is_direct": false, "least_direct_gap_eV": 2.45, "density_g_per_cm3": 1.93, "volume_Å3_per_atom": 11.19, "magnetic_order": "none", "covalent_groups_of_non_metals_per_formula_unit": {"C13H11N3": 1, "CNS": 1}, "dimensions_of_bonding": 1, "is_polar": false, "nearest_neighbours_Å": {"C–H": 1.07, "C–N": 1.17, "C–S": 1.63, "Cd–N": 2.28, "Cd–Cl": 2.59}, "neighbours": {"Cd": "3 N (1 at 2.28, 1 at 2.34 and 1 at 2.38 Å), 2 Cl at 2.59 and 2.62 Å and 1 S at 2.79 Å [CdN₃Cl₂S octahedron, angles 70 to 104°]", "C1": "3 H at 1.09 Å and 1 C at 1.48 Å", "C2, C3, C6, C10, C13 and C14": "1 H at 1.08 Å and 2 C at 1.36 to 1.42 Å (C–C–C 118 to 121°)", "C4, C5 and C9": "1 N at 1.34 to 1.41 Å and 2 C at 1.40 to 1.48 Å", "C7 and C11": "1 H at 1.07 to 1.09 Å, 1 C at 1.36 to 1.39 Å and 1 N at 1.33 to 1.38 Å (C–C–N 120 to 123°)", "C8": "2 N at 1.34 and 1.38 Å and 1 C at 1.45 Å", "C12": "1 N at 1.17 Å and 1 S at 1.63 Å (N–C–S 179°)", "N1 and N3": "2 C at 1.33 to 1.35 Å (110 to 120° apart) and 1 Cd at 2.34 to 2.38 Å", "N2": "3 C (2 at 1.38 and 1 at 1.41 Å)", "N4": "1 C at 1.17 Å and 1 Cd at 2.28 Å (C–N–Cd 158°)", "H1, H2, H3, H4, H5, H6, H7, H8, H9, H10 and H11": "1 C at 1.07 to 1.09 Å", "S": "1 C at 1.63 Å and 1 Cd at 2.79 Å (C–S–Cd 100°)", "Cl": "2 Cd at 2.59 and 2.62 Å (94° apart)"}, "shortest_distances_of_other_pairs_Å": {"Cd–Cd": 3.8}, "lowest_mixture_of_other_formulas": [{"formula": "C", "share_of_atoms": 0.422}, {"formula": "NH3", "space_group": "P2_13", "share_of_atoms": 0.25, "formation_energy_eV_per_atom": -0.365, "structure_is_from": "the Materials Project"}, {"formula": "NH4Cl", "space_group": "P-43m", "share_of_atoms": 0.188, "formation_energy_eV_per_atom": -0.706, "structure_is_from": "the Materials Project"}, {"formula": "C3H6N6", "space_group": "P2_1/c", "share_of_atoms": 0.078, "formation_energy_eV_per_atom": -0.23}, {"formula": "CdS", "space_group": "P6_3mc", "share_of_atoms": 0.062, "formation_energy_eV_per_atom": -0.786, "structure_is_from": "the Materials Project"}], "energy_above_that_mixture_meV_per_atom": 223}, "measured": ["Measured at 298 K: a = 8.410 Å, b = 9.440 Å, c = 10.760 Å, α = 68.21°, β = 67.16° and γ = 86.97° (Ou et al., RSC Adv., 2015; COD 7219749). The relaxed volume is 1.5% smaller. In the measured cell, the relaxed fractional coordinates put every atom but H within 0.20 Å of its measured place, and every H within 0.32 Å. A measured place of H is often rough, above all where it was found with X-rays, which hardly see H and put it too near the atom that it is bonded to. One C atom's nearest N in the measured crystal lies at 1.13 Å, and in the relaxed one those two lie 1.17 Å apart. One C atom's 2 nearest C in the measured crystal lie at a mean of 1.40 Å, and in the relaxed one the same atoms lie at a mean of 1.44 Å. Either the calculation or the measurement may be at fault, since published coordinates are often much less sure than the cell."], "notes_on_the_results": {"notes": ["Through its 3 N, 1 S and 2 Cl, Cd shares an edge with 1 Cd. That count leaves out C.", "The strongest bonds, judged by their lengths, form chains, and the shortest contact between those is H–H at 2.33 Å. Between atoms other than H it is C–C at 3.27 Å.", "Started from a learned potential's guess instead, DFT ends with 10 of the 64 atoms over 0.15 Å from the places that are given, by up to 0.78 Å for H, in a cell that is strained by up to 2%. That is 11 meV lower for all 64 atoms together.", "The formation energy is relative to hcp Cd, graphite, N₂ molecules, H₂ molecules, orthorhombic S₈ and Cl₂ molecules.", "No moments survive from a start with parallel spins.", "The band gap is indirect, from the zone-boundary point k = (0.5, −0.5, 0) to the zone-boundary point k = (0, 0.5, 0). The least direct gap lies at a point near k = (0.3, −0.5, 0.01). Here k is in the reciprocal axes of the conventional cell."]}, "run_times": {"relaxation_and_ground_state": ["The learned potential PET-MAD, first guess at the structure, which DFT may not use (64 atoms): 77 s on 4 vCPUs (AMD EPYC).", "r²SCAN+rVV10 single point, 2 runs (64 atoms, spin-polarised): 19 s (12 k-points) and 25 s (18 k-points) on 16 vCPUs (AMD EPYC).", "r²SCAN+rVV10 relaxation, 6 runs (64 atoms): from 17 s (18 k-points, 2 steps) to 54 s (18 k-points, 12 steps) on 16 vCPUs (AMD EPYC), summing to 3.8 min.", "r²SCAN+rVV10 single point with band energies, 3 runs (64 atoms, 18 k-points): from 17 s (bands at 15 k-points) to 36 s (bands at 68 k-points) on 16 vCPUs (AMD EPYC), summing to 76 s.", "Together these used 98 vCPU-minutes."]}}